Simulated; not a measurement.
{"series": "the C vacancy in a stack of SiO₂ on 4H-SiC(1-100), by its depth at interface 1, 4H-SiC(1-100) under SiO₂", "what_changes": "its depth, and with it the local bonds and strain, and the potential of any built-in field, which in a glass is an accident of this small cell", "about": "These values are gathered from the members' own records, and the series may have further members that aren't given here. A pair of members is compared in the methods that have both. The methods disagree on it if two put it in opposite orders, each by more than any stated margin, and it's otherwise too close to tell if one is within that margin. Signs are counted likewise. A percentage is null where the mean size is within the margin. Agreement between methods doesn't show that they're right.", "quantities": [{"quantity": "the level +2/+1, in eV over the valence edge of 4H-SiC", "methods_and_checks": ["Plane-wave PAW DFT, with waves that fade out about a cutoff of 510 eV and end at 561, the one k-point (¼, ¼, ¼) and 0.01 eV of Gaussian smearing. The meta-GGA r²SCAN and the screened hybrid HSE06 each relaxed all the atoms, at a fixed lattice. Each cell is a periodic stack of 200 to 350 atoms or so, and a charge's images are corrected for in a model of layered dielectrics. Each charge has the lowest form that a search found near that site with the charge kept at the defect. Where a level lies outside the stack's gap, one of its charges is only metastable, and may lie several eV over a form that gives its carrier to the bands. A layer's band edges are calculated apart, in the same functional on a k-mesh, and lined up by the potential at its inner atoms. They are the bulk material's, and lack a thin layer's confinement, though a monolayer's are those of the lone sheet. A crystal's have r²SCAN's shift from spin–orbit coupling, which nothing else has, and a glass's lie in the tails of its bands. Against 10 measured levels of dangling bonds at Si and SiC under SiO₂, HSE06 was 0.58 eV off on average (28% of the gap). That failed our check, as it did no better between like cases than predicting no change. On Si its +1/0 levels were on average 0.31 eV too low (28%), and its 0/−1 levels 0.13 eV too high (12%). On SiC those of a C adatom over a second-layer C, which may not be the measured centre, were 2.01 eV too high (62%). On the hollow site, which was tried afterwards, its +1/0 level was 0.43 eV too low (13%), and its 0/−1 level 0.92 eV too high (28%). Against 46 measured levels of main-group defects in bulk crystals, placed in the middle of such stacks' channels, HSE06 gave a value for 43, and was 0.13 eV off on average (7% of the gap). That missed our marks, but beat predicting no change between like cases. Against 24 measured levels of transition metals placed likewise, HSE06 was 0.18 eV off on average (13% of the gap). That passed our check. Against 9 measured levels in insulators, which are less surely assigned, HSE06 gave a value for 7, and was 0.54 eV off on average (8% of the insulator's calculated gap), mostly too low. That missed our marks, but beat predicting no change between like cases. Against 36 measured valence offsets at insulators, HSE06 was 0.73 eV off on average (36% of their size), mostly too low. That missed our marks, but beat predicting no change between like cases. HSE06's isotropic hyperfine couplings were a median of 22% from 9 measured ones. That missed our marks, but beat predicting no change between like cases."], "members": [{"member": "5.6 Å into the 4H-SiC from interface 1, 4H-SiC(1-100) under SiO₂ (at C93, which was bonded to four Si)", "HSE06": 1.48, "HISS": 1.8, "TASK": 1.3, "r²SCAN": 1.08}, {"member": "3.7 Å into the 4H-SiC from interface 1, 4H-SiC(1-100) under SiO₂ (at C116, which was bonded to four Si)", "HSE06": 1.32, "HISS": 1.68, "TASK": 1.01, "r²SCAN": 0.89}, {"member": "2.0 Å into the 4H-SiC from interface 1, 4H-SiC(1-100) under SiO₂ (at C130, which was bonded to four Si)", "note": "In HSE06's charge +2 and +1 a neighbouring O has moved into the vacant site and left its own, which makes another defect. So a level between such a charge and another joins two different defects. In HSE06 these atoms have left their sites in the clean stack, by up to 3.3 Å: in charge +2, O228. The energies and levels of such a charge include that rearrangement.", "HSE06": 1.53, "HISS": 1.82, "TASK": 1.28, "r²SCAN": 1.07}, {"member": "1.1 Å into the 4H-SiC from interface 1, 4H-SiC(1-100) under SiO₂ (at C143, which was bonded to four Si)", "note": "In HSE06 these two charges are never the lowest together. In r²SCAN charge +1 lies 1.08 eV lower, by its relaxation alone, once the defect has moved to a site nearby, which isn't counted here. In HSE06's charge +2 and +1 a neighbouring O has moved into the vacant site and left its own, which makes another defect. So a level between such a charge and another joins two different defects. In HSE06 these atoms have left their sites in the clean stack, by up to 1.9 Å: in charge 0 and −1, C155. The energies and levels of such a charge include that rearrangement.", "HSE06": 2.74, "HISS": 3.12, "TASK": 2.62, "r²SCAN": 2.29}, {"member": "0.2 Å into the 4H-SiC from interface 1, 4H-SiC(1-100) under SiO₂ (at C155, which was bonded to three Si and one O)", "note": "In HSE06's charge +2, +1, 0, −1 and −2 a neighbouring O has moved into the vacant site and left its own, which makes another defect. In HSE06's charge +1, 0, −1 and −2 the defect's rebonding has left C159 short of a bond, about 6 Å away and 0.5 Å into the 4H-SiC from interface 1, 4H-SiC(1-100) under SiO₂. In charge +1 an unpaired electron is centred there. A carrier on such an atom counts as staying at the defect, but the place given and the model of the images don't follow it there. A cell of twice the area moves HSE06's energy of charge −2 by -0.23 eV, so the values aren't converged to better than that.", "HSE06": -0.27, "HISS": -0.18, "TASK": -0.85, "r²SCAN": -0.84}], "agreement": {"margin": 0.05, "HISS against HSE06": {"on_each_member's_sign": {"agree": 5, "disagree": 0}, "on_each_pair's_order": {"agree": 9, "disagree": 0, "too_close_to_tell": 1}, "mean_difference": 0.288, "mean_absolute_difference_as_percent_of_the_mean_size": 19.6, "mean_absolute_difference_in_changes_between_members_as_percent_of_their_mean_size": 10.4}, "TASK against HSE06": {"on_each_member's_sign": {"agree": 5, "disagree": 0}, "on_each_pair's_order": {"agree": 9, "disagree": 0, "too_close_to_tell": 1}, "mean_difference": -0.288, "mean_absolute_difference_as_percent_of_the_mean_size": 19.6, "mean_absolute_difference_in_changes_between_members_as_percent_of_their_mean_size": 16.9}, "r²SCAN against HSE06": {"on_each_member's_sign": {"agree": 5, "disagree": 0}, "on_each_pair's_order": {"agree": 9, "disagree": 0, "too_close_to_tell": 1}, "mean_difference": -0.462, "mean_absolute_difference_as_percent_of_the_mean_size": 31.5, "mean_absolute_difference_in_changes_between_members_as_percent_of_their_mean_size": 5.9}}}, {"quantity": "the level +1/0, in eV over the valence edge of 4H-SiC", "methods_and_checks": ["Plane-wave PAW DFT, with waves that fade out about a cutoff of 510 eV and end at 561, the one k-point (¼, ¼, ¼) and 0.01 eV of Gaussian smearing. The meta-GGA r²SCAN and the screened hybrid HSE06 each relaxed all the atoms, at a fixed lattice. Each cell is a periodic stack of 200 to 350 atoms or so, and a charge's images are corrected for in a model of layered dielectrics. Each charge has the lowest form that a search found near that site with the charge kept at the defect. Where a level lies outside the stack's gap, one of its charges is only metastable, and may lie several eV over a form that gives its carrier to the bands. A layer's band edges are calculated apart, in the same functional on a k-mesh, and lined up by the potential at its inner atoms. They are the bulk material's, and lack a thin layer's confinement, though a monolayer's are those of the lone sheet. A crystal's have r²SCAN's shift from spin–orbit coupling, which nothing else has, and a glass's lie in the tails of its bands. Against 10 measured levels of dangling bonds at Si and SiC under SiO₂, HSE06 was 0.58 eV off on average (28% of the gap). That failed our check, as it did no better between like cases than predicting no change. On Si its +1/0 levels were on average 0.31 eV too low (28%), and its 0/−1 levels 0.13 eV too high (12%). On SiC those of a C adatom over a second-layer C, which may not be the measured centre, were 2.01 eV too high (62%). On the hollow site, which was tried afterwards, its +1/0 level was 0.43 eV too low (13%), and its 0/−1 level 0.92 eV too high (28%). Against 46 measured levels of main-group defects in bulk crystals, placed in the middle of such stacks' channels, HSE06 gave a value for 43, and was 0.13 eV off on average (7% of the gap). That missed our marks, but beat predicting no change between like cases. Against 24 measured levels of transition metals placed likewise, HSE06 was 0.18 eV off on average (13% of the gap). That passed our check. Against 9 measured levels in insulators, which are less surely assigned, HSE06 gave a value for 7, and was 0.54 eV off on average (8% of the insulator's calculated gap), mostly too low. That missed our marks, but beat predicting no change between like cases. Against 36 measured valence offsets at insulators, HSE06 was 0.73 eV off on average (36% of their size), mostly too low. That missed our marks, but beat predicting no change between like cases. HSE06's isotropic hyperfine couplings were a median of 22% from 9 measured ones. That missed our marks, but beat predicting no change between like cases."], "members": [{"member": "5.6 Å into the 4H-SiC from interface 1, 4H-SiC(1-100) under SiO₂ (at C93, which was bonded to four Si)", "HSE06": 1.67, "HISS": 2.04, "TASK": 1.46, "r²SCAN": 1.41}, {"member": "3.7 Å into the 4H-SiC from interface 1, 4H-SiC(1-100) under SiO₂ (at C116, which was bonded to four Si)", "HSE06": 1.61, "HISS": 2.04, "TASK": 1.31, "r²SCAN": 1.31}, {"member": "2.0 Å into the 4H-SiC from interface 1, 4H-SiC(1-100) under SiO₂ (at C130, which was bonded to four Si)", "note": "In HSE06's charge +2 and +1 a neighbouring O has moved into the vacant site and left its own, which makes another defect. So a level between such a charge and another joins two different defects. In HSE06 these atoms have left their sites in the clean stack, by up to 3.3 Å: in charge +2, O228. The energies and levels of such a charge include that rearrangement.", "HSE06": 1.99, "HISS": 2.51, "TASK": 1.6, "r²SCAN": 1.69}, {"member": "1.1 Å into the 4H-SiC from interface 1, 4H-SiC(1-100) under SiO₂ (at C143, which was bonded to four Si)", "note": "In HSE06 these two charges are never the lowest together. In r²SCAN charge +1 lies 1.08 eV lower, by its relaxation alone, once the defect has moved to a site nearby, which isn't counted here. In HSE06's charge +2 and +1 a neighbouring O has moved into the vacant site and left its own, which makes another defect. So a level between such a charge and another joins two different defects. In HSE06 these atoms have left their sites in the clean stack, by up to 1.9 Å: in charge 0 and −1, C155. The energies and levels of such a charge include that rearrangement.", "HSE06": 2.19, "HISS": 2.59, "TASK": 2.0, "r²SCAN": 2.0}, {"member": "0.2 Å into the 4H-SiC from interface 1, 4H-SiC(1-100) under SiO₂ (at C155, which was bonded to three Si and one O)", "note": "In HSE06's charge +2, +1, 0, −1 and −2 a neighbouring O has moved into the vacant site and left its own, which makes another defect. In HSE06's charge +1, 0, −1 and −2 the defect's rebonding has left C159 short of a bond, about 6 Å away and 0.5 Å into the 4H-SiC from interface 1, 4H-SiC(1-100) under SiO₂. In charge +1 an unpaired electron is centred there. A carrier on such an atom counts as staying at the defect, but the place given and the model of the images don't follow it there. A cell of twice the area moves HSE06's energy of charge −2 by -0.23 eV, so the values aren't converged to better than that.", "HSE06": 1.49, "HISS": 1.93, "TASK": 1.12, "r²SCAN": 1.14}], "agreement": {"margin": 0.05, "HISS against HSE06": {"on_each_member's_sign": {"agree": 5, "disagree": 0}, "on_each_pair's_order": {"agree": 9, "disagree": 0, "too_close_to_tell": 1}, "mean_difference": 0.432, "mean_absolute_difference_as_percent_of_the_mean_size": 24.1, "mean_absolute_difference_in_changes_between_members_as_percent_of_their_mean_size": 19.1}, "TASK against HSE06": {"on_each_member's_sign": {"agree": 5, "disagree": 0}, "on_each_pair's_order": {"agree": 10, "disagree": 0}, "mean_difference": -0.292, "mean_absolute_difference_as_percent_of_the_mean_size": 16.3, "mean_absolute_difference_in_changes_between_members_as_percent_of_their_mean_size": 31.5}, "r²SCAN against HSE06": {"on_each_member's_sign": {"agree": 5, "disagree": 0}, "on_each_pair's_order": {"agree": 10, "disagree": 0}, "mean_difference": -0.28, "mean_absolute_difference_as_percent_of_the_mean_size": 15.6, "mean_absolute_difference_in_changes_between_members_as_percent_of_their_mean_size": 20.2}}}, {"quantity": "the level 0/−1, in eV over the valence edge of 4H-SiC", "methods_and_checks": ["Plane-wave PAW DFT, with waves that fade out about a cutoff of 510 eV and end at 561, the one k-point (¼, ¼, ¼) and 0.01 eV of Gaussian smearing. The meta-GGA r²SCAN and the screened hybrid HSE06 each relaxed all the atoms, at a fixed lattice. Each cell is a periodic stack of 200 to 350 atoms or so, and a charge's images are corrected for in a model of layered dielectrics. Each charge has the lowest form that a search found near that site with the charge kept at the defect. Where a level lies outside the stack's gap, one of its charges is only metastable, and may lie several eV over a form that gives its carrier to the bands. A layer's band edges are calculated apart, in the same functional on a k-mesh, and lined up by the potential at its inner atoms. They are the bulk material's, and lack a thin layer's confinement, though a monolayer's are those of the lone sheet. A crystal's have r²SCAN's shift from spin–orbit coupling, which nothing else has, and a glass's lie in the tails of its bands. Against 10 measured levels of dangling bonds at Si and SiC under SiO₂, HSE06 was 0.58 eV off on average (28% of the gap). That failed our check, as it did no better between like cases than predicting no change. On Si its +1/0 levels were on average 0.31 eV too low (28%), and its 0/−1 levels 0.13 eV too high (12%). On SiC those of a C adatom over a second-layer C, which may not be the measured centre, were 2.01 eV too high (62%). On the hollow site, which was tried afterwards, its +1/0 level was 0.43 eV too low (13%), and its 0/−1 level 0.92 eV too high (28%). Against 46 measured levels of main-group defects in bulk crystals, placed in the middle of such stacks' channels, HSE06 gave a value for 43, and was 0.13 eV off on average (7% of the gap). That missed our marks, but beat predicting no change between like cases. Against 24 measured levels of transition metals placed likewise, HSE06 was 0.18 eV off on average (13% of the gap). That passed our check. Against 9 measured levels in insulators, which are less surely assigned, HSE06 gave a value for 7, and was 0.54 eV off on average (8% of the insulator's calculated gap), mostly too low. That missed our marks, but beat predicting no change between like cases. Against 36 measured valence offsets at insulators, HSE06 was 0.73 eV off on average (36% of their size), mostly too low. That missed our marks, but beat predicting no change between like cases. HSE06's isotropic hyperfine couplings were a median of 22% from 9 measured ones. That missed our marks, but beat predicting no change between like cases."], "members": [{"member": "5.6 Å into the 4H-SiC from interface 1, 4H-SiC(1-100) under SiO₂ (at C93, which was bonded to four Si)", "HSE06": 2.66, "HISS": 3.04, "TASK": 2.45, "r²SCAN": 2.2}, {"member": "3.7 Å into the 4H-SiC from interface 1, 4H-SiC(1-100) under SiO₂ (at C116, which was bonded to four Si)", "HSE06": 2.73, "HISS": 3.16, "TASK": 2.51, "r²SCAN": 2.26}, {"member": "2.0 Å into the 4H-SiC from interface 1, 4H-SiC(1-100) under SiO₂ (at C130, which was bonded to four Si)", "note": "In HSE06 these two charges are never the lowest together. In HSE06's charge +2 and +1 a neighbouring O has moved into the vacant site and left its own, which makes another defect. So a level between such a charge and another joins two different defects. In HSE06 these atoms have left their sites in the clean stack, by up to 3.3 Å: in charge +2, O228. The energies and levels of such a charge include that rearrangement.", "HSE06": 2.9, "HISS": 3.28, "TASK": 2.74, "r²SCAN": 2.44}, {"member": "1.1 Å into the 4H-SiC from interface 1, 4H-SiC(1-100) under SiO₂ (at C143, which was bonded to four Si)", "note": "In HSE06 these two charges are never the lowest together. In r²SCAN charge +1 lies 1.08 eV lower, by its relaxation alone, once the defect has moved to a site nearby, which isn't counted here. In HSE06's charge +2 and +1 a neighbouring O has moved into the vacant site and left its own, which makes another defect. So a level between such a charge and another joins two different defects. In HSE06 these atoms have left their sites in the clean stack, by up to 1.9 Å: in charge 0 and −1, C155. The energies and levels of such a charge include that rearrangement.", "HSE06": 3.39, "HISS": 3.89, "TASK": 3.18, "r²SCAN": 2.9}, {"member": "0.2 Å into the 4H-SiC from interface 1, 4H-SiC(1-100) under SiO₂ (at C155, which was bonded to three Si and one O)", "note": "In HSE06 these two charges are never the lowest together. In HSE06's charge +2, +1, 0, −1 and −2 a neighbouring O has moved into the vacant site and left its own, which makes another defect. In HSE06's charge +1, 0, −1 and −2 the defect's rebonding has left C159 short of a bond, about 6 Å away and 0.5 Å into the 4H-SiC from interface 1, 4H-SiC(1-100) under SiO₂. In charge +1 an unpaired electron is centred there. A carrier on such an atom counts as staying at the defect, but the place given and the model of the images don't follow it there. A cell of twice the area moves HSE06's energy of charge −2 by -0.23 eV, so the values aren't converged to better than that.", "HSE06": 3.81, "HISS": 4.28, "TASK": 3.67, "r²SCAN": 3.33}], "agreement": {"margin": 0.05, "HISS against HSE06": {"on_each_member's_sign": {"agree": 5, "disagree": 0}, "on_each_pair's_order": {"agree": 10, "disagree": 0}, "mean_difference": 0.432, "mean_absolute_difference_as_percent_of_the_mean_size": 13.9, "mean_absolute_difference_in_changes_between_members_as_percent_of_their_mean_size": 11.1}, "TASK against HSE06": {"on_each_member's_sign": {"agree": 5, "disagree": 0}, "on_each_pair's_order": {"agree": 10, "disagree": 0}, "mean_difference": -0.188, "mean_absolute_difference_as_percent_of_the_mean_size": 6.1, "mean_absolute_difference_in_changes_between_members_as_percent_of_their_mean_size": 7.1}, "r²SCAN against HSE06": {"on_each_member's_sign": {"agree": 5, "disagree": 0}, "on_each_pair's_order": {"agree": 10, "disagree": 0}, "mean_difference": -0.472, "mean_absolute_difference_as_percent_of_the_mean_size": 15.2, "mean_absolute_difference_in_changes_between_members_as_percent_of_their_mean_size": 2.7}}}, {"quantity": "the level −1/−2, in eV over the valence edge of 4H-SiC", "methods_and_checks": ["Plane-wave PAW DFT, with waves that fade out about a cutoff of 510 eV and end at 561, the one k-point (¼, ¼, ¼) and 0.01 eV of Gaussian smearing. The meta-GGA r²SCAN and the screened hybrid HSE06 each relaxed all the atoms, at a fixed lattice. Each cell is a periodic stack of 200 to 350 atoms or so, and a charge's images are corrected for in a model of layered dielectrics. Each charge has the lowest form that a search found near that site with the charge kept at the defect. Where a level lies outside the stack's gap, one of its charges is only metastable, and may lie several eV over a form that gives its carrier to the bands. A layer's band edges are calculated apart, in the same functional on a k-mesh, and lined up by the potential at its inner atoms. They are the bulk material's, and lack a thin layer's confinement, though a monolayer's are those of the lone sheet. A crystal's have r²SCAN's shift from spin–orbit coupling, which nothing else has, and a glass's lie in the tails of its bands. Against 10 measured levels of dangling bonds at Si and SiC under SiO₂, HSE06 was 0.58 eV off on average (28% of the gap). That failed our check, as it did no better between like cases than predicting no change. On Si its +1/0 levels were on average 0.31 eV too low (28%), and its 0/−1 levels 0.13 eV too high (12%). On SiC those of a C adatom over a second-layer C, which may not be the measured centre, were 2.01 eV too high (62%). On the hollow site, which was tried afterwards, its +1/0 level was 0.43 eV too low (13%), and its 0/−1 level 0.92 eV too high (28%). Against 46 measured levels of main-group defects in bulk crystals, placed in the middle of such stacks' channels, HSE06 gave a value for 43, and was 0.13 eV off on average (7% of the gap). That missed our marks, but beat predicting no change between like cases. Against 24 measured levels of transition metals placed likewise, HSE06 was 0.18 eV off on average (13% of the gap). That passed our check. Against 9 measured levels in insulators, which are less surely assigned, HSE06 gave a value for 7, and was 0.54 eV off on average (8% of the insulator's calculated gap), mostly too low. That missed our marks, but beat predicting no change between like cases. Against 36 measured valence offsets at insulators, HSE06 was 0.73 eV off on average (36% of their size), mostly too low. That missed our marks, but beat predicting no change between like cases. HSE06's isotropic hyperfine couplings were a median of 22% from 9 measured ones. That missed our marks, but beat predicting no change between like cases."], "members": [{"member": "5.6 Å into the 4H-SiC from interface 1, 4H-SiC(1-100) under SiO₂ (at C93, which was bonded to four Si)", "HSE06": 2.74, "HISS": 3.13, "TASK": 2.4, "r²SCAN": 2.37}, {"member": "3.7 Å into the 4H-SiC from interface 1, 4H-SiC(1-100) under SiO₂ (at C116, which was bonded to four Si)", "HSE06": 2.81, "HISS": 3.2, "TASK": 2.48, "r²SCAN": 2.44}, {"member": "2.0 Å into the 4H-SiC from interface 1, 4H-SiC(1-100) under SiO₂ (at C130, which was bonded to four Si)", "note": "In HSE06 these two charges are never the lowest together. In HSE06's charge +2 and +1 a neighbouring O has moved into the vacant site and left its own, which makes another defect. So a level between such a charge and another joins two different defects. In HSE06 these atoms have left their sites in the clean stack, by up to 3.3 Å: in charge +2, O228. The energies and levels of such a charge include that rearrangement.", "HSE06": 2.88, "HISS": 3.26, "TASK": 2.58, "r²SCAN": 2.52}, {"member": "1.1 Å into the 4H-SiC from interface 1, 4H-SiC(1-100) under SiO₂ (at C143, which was bonded to four Si)", "note": "In HSE06 these two charges are never the lowest together. In r²SCAN charge +1 lies 1.08 eV lower, by its relaxation alone, once the defect has moved to a site nearby, which isn't counted here. In HSE06's charge +2 and +1 a neighbouring O has moved into the vacant site and left its own, which makes another defect. So a level between such a charge and another joins two different defects. In HSE06 these atoms have left their sites in the clean stack, by up to 1.9 Å: in charge 0 and −1, C155. The energies and levels of such a charge include that rearrangement.", "HSE06": 3.23, "HISS": 3.75, "TASK": 3.26, "r²SCAN": 2.92}, {"member": "0.2 Å into the 4H-SiC from interface 1, 4H-SiC(1-100) under SiO₂ (at C155, which was bonded to three Si and one O)", "note": "In HSE06 these two charges are never the lowest together. In HSE06's charge +2, +1, 0, −1 and −2 a neighbouring O has moved into the vacant site and left its own, which makes another defect. In HSE06's charge +1, 0, −1 and −2 the defect's rebonding has left C159 short of a bond, about 6 Å away and 0.5 Å into the 4H-SiC from interface 1, 4H-SiC(1-100) under SiO₂. In charge +1 an unpaired electron is centred there. A carrier on such an atom counts as staying at the defect, but the place given and the model of the images don't follow it there. A cell of twice the area moves HSE06's energy of charge −2 by -0.23 eV, so the values aren't converged to better than that.", "HSE06": 3.76, "HISS": 4.25, "TASK": 3.39, "r²SCAN": 3.31}], "agreement": {"margin": 0.05, "HISS against HSE06": {"on_each_member's_sign": {"agree": 5, "disagree": 0}, "on_each_pair's_order": {"agree": 10, "disagree": 0}, "mean_difference": 0.434, "mean_absolute_difference_as_percent_of_the_mean_size": 14.1, "mean_absolute_difference_in_changes_between_members_as_percent_of_their_mean_size": 15.4}, "TASK against HSE06": {"on_each_member's_sign": {"agree": 5, "disagree": 0}, "on_each_pair's_order": {"agree": 10, "disagree": 0}, "mean_difference": -0.262, "mean_absolute_difference_as_percent_of_the_mean_size": 8.9, "mean_absolute_difference_in_changes_between_members_as_percent_of_their_mean_size": 34.1}, "r²SCAN against HSE06": {"on_each_member's_sign": {"agree": 5, "disagree": 0}, "on_each_pair's_order": {"agree": 10, "disagree": 0}, "mean_difference": -0.372, "mean_absolute_difference_as_percent_of_the_mean_size": 12.1, "mean_absolute_difference_in_changes_between_members_as_percent_of_their_mean_size": 11.8}}}, {"quantity": "the formation energy of charge +2, in eV, with atoms exchanged with their elements and the Fermi level at the valence edge of 4H-SiC", "methods_and_checks": ["Plane-wave PAW DFT, with waves that fade out about a cutoff of 510 eV and end at 561, the one k-point (¼, ¼, ¼) and 0.01 eV of Gaussian smearing. The meta-GGA r²SCAN and the screened hybrid HSE06 each relaxed all the atoms, at a fixed lattice. Each cell is a periodic stack of 200 to 350 atoms or so, and a charge's images are corrected for in a model of layered dielectrics. Each charge has the lowest form that a search found near that site with the charge kept at the defect. Where a level lies outside the stack's gap, one of its charges is only metastable, and may lie several eV over a form that gives its carrier to the bands. A layer's band edges are calculated apart, in the same functional on a k-mesh, and lined up by the potential at its inner atoms. They are the bulk material's, and lack a thin layer's confinement, though a monolayer's are those of the lone sheet. A crystal's have r²SCAN's shift from spin–orbit coupling, which nothing else has, and a glass's lie in the tails of its bands. Against 10 measured levels of dangling bonds at Si and SiC under SiO₂, HSE06 was 0.58 eV off on average (28% of the gap). That failed our check, as it did no better between like cases than predicting no change. On Si its +1/0 levels were on average 0.31 eV too low (28%), and its 0/−1 levels 0.13 eV too high (12%). On SiC those of a C adatom over a second-layer C, which may not be the measured centre, were 2.01 eV too high (62%). On the hollow site, which was tried afterwards, its +1/0 level was 0.43 eV too low (13%), and its 0/−1 level 0.92 eV too high (28%). Against 46 measured levels of main-group defects in bulk crystals, placed in the middle of such stacks' channels, HSE06 gave a value for 43, and was 0.13 eV off on average (7% of the gap). That missed our marks, but beat predicting no change between like cases. Against 24 measured levels of transition metals placed likewise, HSE06 was 0.18 eV off on average (13% of the gap). That passed our check. Against 9 measured levels in insulators, which are less surely assigned, HSE06 gave a value for 7, and was 0.54 eV off on average (8% of the insulator's calculated gap), mostly too low. That missed our marks, but beat predicting no change between like cases. Against 36 measured valence offsets at insulators, HSE06 was 0.73 eV off on average (36% of their size), mostly too low. That missed our marks, but beat predicting no change between like cases. HSE06's isotropic hyperfine couplings were a median of 22% from 9 measured ones. That missed our marks, but beat predicting no change between like cases."], "members": [{"member": "5.6 Å into the 4H-SiC from interface 1, 4H-SiC(1-100) under SiO₂ (at C93, which was bonded to four Si)", "HSE06": 1.53, "HISS": 1.31, "r²SCAN": 2.29}, {"member": "3.7 Å into the 4H-SiC from interface 1, 4H-SiC(1-100) under SiO₂ (at C116, which was bonded to four Si)", "HSE06": 1.8, "HISS": 1.56, "r²SCAN": 2.53}, {"member": "2.0 Å into the 4H-SiC from interface 1, 4H-SiC(1-100) under SiO₂ (at C130, which was bonded to four Si)", "note": "In HSE06's charge +2 and +1 a neighbouring O has moved into the vacant site and left its own, which makes another defect. So a level between such a charge and another joins two different defects. In HSE06 these atoms have left their sites in the clean stack, by up to 3.3 Å: in charge +2, O228. The energies and levels of such a charge include that rearrangement.", "HSE06": 1.15, "HISS": 0.82, "r²SCAN": 1.98}, {"member": "1.1 Å into the 4H-SiC from interface 1, 4H-SiC(1-100) under SiO₂ (at C143, which was bonded to four Si)", "note": "In r²SCAN charge +1 lies 1.08 eV lower, by its relaxation alone, once the defect has moved to a site nearby, which isn't counted here. In HSE06's charge +2 and +1 a neighbouring O has moved into the vacant site and left its own, which makes another defect. So a level between such a charge and another joins two different defects. In HSE06 these atoms have left their sites in the clean stack, by up to 1.9 Å: in charge 0 and −1, C155. The energies and levels of such a charge include that rearrangement.", "HSE06": -1.55, "HISS": -2.07, "r²SCAN": -0.9}, {"member": "0.2 Å into the 4H-SiC from interface 1, 4H-SiC(1-100) under SiO₂ (at C155, which was bonded to three Si and one O)", "note": "In HSE06's charge +2, +1, 0, −1 and −2 a neighbouring O has moved into the vacant site and left its own, which makes another defect. In HSE06's charge +1, 0, −1 and −2 the defect's rebonding has left C159 short of a bond, about 6 Å away and 0.5 Å into the 4H-SiC from interface 1, 4H-SiC(1-100) under SiO₂. In charge +1 an unpaired electron is centred there. A carrier on such an atom counts as staying at the defect, but the place given and the model of the images don't follow it there. A cell of twice the area moves HSE06's energy of charge −2 by -0.23 eV, so the values aren't converged to better than that.", "HSE06": -3.24, "HISS": -3.82, "r²SCAN": -2.52}], "agreement": {"margin": 0.05, "all methods": {"on_each_member's_sign": {"agree": 5, "disagree": 0}, "on_each_pair's_order": {"agree": 10, "disagree": 0}}, "HISS against HSE06": {"on_each_member's_sign": {"agree": 5, "disagree": 0}, "on_each_pair's_order": {"agree": 10, "disagree": 0}, "mean_difference": -0.378, "mean_absolute_difference_as_percent_of_the_mean_size": 20.4, "mean_absolute_difference_in_changes_between_members_as_percent_of_their_mean_size": 7.6}, "r²SCAN against HSE06": {"on_each_member's_sign": {"agree": 5, "disagree": 0}, "on_each_pair's_order": {"agree": 10, "disagree": 0}, "mean_difference": 0.738, "mean_absolute_difference_as_percent_of_the_mean_size": 39.8, "mean_absolute_difference_in_changes_between_members_as_percent_of_their_mean_size": 3.0}}}, {"quantity": "the formation energy of charge +1, in eV, with atoms exchanged with their elements and the Fermi level at the valence edge of 4H-SiC", "methods_and_checks": ["Plane-wave PAW DFT, with waves that fade out about a cutoff of 510 eV and end at 561, the one k-point (¼, ¼, ¼) and 0.01 eV of Gaussian smearing. The meta-GGA r²SCAN and the screened hybrid HSE06 each relaxed all the atoms, at a fixed lattice. Each cell is a periodic stack of 200 to 350 atoms or so, and a charge's images are corrected for in a model of layered dielectrics. Each charge has the lowest form that a search found near that site with the charge kept at the defect. Where a level lies outside the stack's gap, one of its charges is only metastable, and may lie several eV over a form that gives its carrier to the bands. A layer's band edges are calculated apart, in the same functional on a k-mesh, and lined up by the potential at its inner atoms. They are the bulk material's, and lack a thin layer's confinement, though a monolayer's are those of the lone sheet. A crystal's have r²SCAN's shift from spin–orbit coupling, which nothing else has, and a glass's lie in the tails of its bands. Against 10 measured levels of dangling bonds at Si and SiC under SiO₂, HSE06 was 0.58 eV off on average (28% of the gap). That failed our check, as it did no better between like cases than predicting no change. On Si its +1/0 levels were on average 0.31 eV too low (28%), and its 0/−1 levels 0.13 eV too high (12%). On SiC those of a C adatom over a second-layer C, which may not be the measured centre, were 2.01 eV too high (62%). On the hollow site, which was tried afterwards, its +1/0 level was 0.43 eV too low (13%), and its 0/−1 level 0.92 eV too high (28%). Against 46 measured levels of main-group defects in bulk crystals, placed in the middle of such stacks' channels, HSE06 gave a value for 43, and was 0.13 eV off on average (7% of the gap). That missed our marks, but beat predicting no change between like cases. Against 24 measured levels of transition metals placed likewise, HSE06 was 0.18 eV off on average (13% of the gap). That passed our check. Against 9 measured levels in insulators, which are less surely assigned, HSE06 gave a value for 7, and was 0.54 eV off on average (8% of the insulator's calculated gap), mostly too low. That missed our marks, but beat predicting no change between like cases. Against 36 measured valence offsets at insulators, HSE06 was 0.73 eV off on average (36% of their size), mostly too low. That missed our marks, but beat predicting no change between like cases. HSE06's isotropic hyperfine couplings were a median of 22% from 9 measured ones. That missed our marks, but beat predicting no change between like cases."], "members": [{"member": "5.6 Å into the 4H-SiC from interface 1, 4H-SiC(1-100) under SiO₂ (at C93, which was bonded to four Si)", "HSE06": 3.01, "HISS": 3.11, "r²SCAN": 3.38}, {"member": "3.7 Å into the 4H-SiC from interface 1, 4H-SiC(1-100) under SiO₂ (at C116, which was bonded to four Si)", "HSE06": 3.12, "HISS": 3.24, "r²SCAN": 3.43}, {"member": "2.0 Å into the 4H-SiC from interface 1, 4H-SiC(1-100) under SiO₂ (at C130, which was bonded to four Si)", "note": "In HSE06's charge +2 and +1 a neighbouring O has moved into the vacant site and left its own, which makes another defect. So a level between such a charge and another joins two different defects. In HSE06 these atoms have left their sites in the clean stack, by up to 3.3 Å: in charge +2, O228. The energies and levels of such a charge include that rearrangement.", "HSE06": 2.68, "HISS": 2.64, "r²SCAN": 3.06}, {"member": "1.1 Å into the 4H-SiC from interface 1, 4H-SiC(1-100) under SiO₂ (at C143, which was bonded to four Si)", "note": "In r²SCAN charge +1 lies 1.08 eV lower, by its relaxation alone, once the defect has moved to a site nearby, which isn't counted here. In HSE06's charge +2 and +1 a neighbouring O has moved into the vacant site and left its own, which makes another defect. So a level between such a charge and another joins two different defects. In HSE06 these atoms have left their sites in the clean stack, by up to 1.9 Å: in charge 0 and −1, C155. The energies and levels of such a charge include that rearrangement.", "HSE06": 1.19, "r²SCAN": 1.39}, {"member": "0.2 Å into the 4H-SiC from interface 1, 4H-SiC(1-100) under SiO₂ (at C155, which was bonded to three Si and one O)", "note": "In HSE06's charge +2, +1, 0, −1 and −2 a neighbouring O has moved into the vacant site and left its own, which makes another defect. In HSE06's charge +1, 0, −1 and −2 the defect's rebonding has left C159 short of a bond, about 6 Å away and 0.5 Å into the 4H-SiC from interface 1, 4H-SiC(1-100) under SiO₂. In charge +1 an unpaired electron is centred there. A carrier on such an atom counts as staying at the defect, but the place given and the model of the images don't follow it there. A cell of twice the area moves HSE06's energy of charge −2 by -0.23 eV, so the values aren't converged to better than that.", "HSE06": -3.51, "HISS": -4.0, "r²SCAN": -3.36}]}, {"quantity": "the formation energy of charge 0, in eV, with atoms exchanged with their elements", "methods_and_checks": ["Plane-wave PAW DFT, with waves that fade out about a cutoff of 510 eV and end at 561, the one k-point (¼, ¼, ¼) and 0.01 eV of Gaussian smearing. The meta-GGA r²SCAN and the screened hybrid HSE06 each relaxed all the atoms, at a fixed lattice. Each cell is a periodic stack of 200 to 350 atoms or so, and a charge's images are corrected for in a model of layered dielectrics. Each charge has the lowest form that a search found near that site with the charge kept at the defect. Where a level lies outside the stack's gap, one of its charges is only metastable, and may lie several eV over a form that gives its carrier to the bands. A layer's band edges are calculated apart, in the same functional on a k-mesh, and lined up by the potential at its inner atoms. They are the bulk material's, and lack a thin layer's confinement, though a monolayer's are those of the lone sheet. A crystal's have r²SCAN's shift from spin–orbit coupling, which nothing else has, and a glass's lie in the tails of its bands. Against 10 measured levels of dangling bonds at Si and SiC under SiO₂, HSE06 was 0.58 eV off on average (28% of the gap). That failed our check, as it did no better between like cases than predicting no change. On Si its +1/0 levels were on average 0.31 eV too low (28%), and its 0/−1 levels 0.13 eV too high (12%). On SiC those of a C adatom over a second-layer C, which may not be the measured centre, were 2.01 eV too high (62%). On the hollow site, which was tried afterwards, its +1/0 level was 0.43 eV too low (13%), and its 0/−1 level 0.92 eV too high (28%). Against 46 measured levels of main-group defects in bulk crystals, placed in the middle of such stacks' channels, HSE06 gave a value for 43, and was 0.13 eV off on average (7% of the gap). That missed our marks, but beat predicting no change between like cases. Against 24 measured levels of transition metals placed likewise, HSE06 was 0.18 eV off on average (13% of the gap). That passed our check. Against 9 measured levels in insulators, which are less surely assigned, HSE06 gave a value for 7, and was 0.54 eV off on average (8% of the insulator's calculated gap), mostly too low. That missed our marks, but beat predicting no change between like cases. Against 36 measured valence offsets at insulators, HSE06 was 0.73 eV off on average (36% of their size), mostly too low. That missed our marks, but beat predicting no change between like cases. HSE06's isotropic hyperfine couplings were a median of 22% from 9 measured ones. That missed our marks, but beat predicting no change between like cases."], "members": [{"member": "5.6 Å into the 4H-SiC from interface 1, 4H-SiC(1-100) under SiO₂ (at C93, which was bonded to four Si)", "HSE06": 4.69, "HISS": 5.15, "r²SCAN": 4.78}, {"member": "3.7 Å into the 4H-SiC from interface 1, 4H-SiC(1-100) under SiO₂ (at C116, which was bonded to four Si)", "HSE06": 4.73, "HISS": 5.27, "r²SCAN": 4.74}, {"member": "2.0 Å into the 4H-SiC from interface 1, 4H-SiC(1-100) under SiO₂ (at C130, which was bonded to four Si)", "note": "In HSE06's charge +2 and +1 a neighbouring O has moved into the vacant site and left its own, which makes another defect. So a level between such a charge and another joins two different defects. In HSE06 these atoms have left their sites in the clean stack, by up to 3.3 Å: in charge +2, O228. The energies and levels of such a charge include that rearrangement.", "HSE06": 4.67, "HISS": 5.15, "r²SCAN": 4.74}, {"member": "1.1 Å into the 4H-SiC from interface 1, 4H-SiC(1-100) under SiO₂ (at C143, which was bonded to four Si)", "note": "In r²SCAN charge +1 lies 1.08 eV lower, by its relaxation alone, once the defect has moved to a site nearby, which isn't counted here. In HSE06's charge +2 and +1 a neighbouring O has moved into the vacant site and left its own, which makes another defect. So a level between such a charge and another joins two different defects. In HSE06 these atoms have left their sites in the clean stack, by up to 1.9 Å: in charge 0 and −1, C155. The energies and levels of such a charge include that rearrangement.", "HSE06": 3.37, "HISS": 3.64, "r²SCAN": 3.39}, {"member": "0.2 Å into the 4H-SiC from interface 1, 4H-SiC(1-100) under SiO₂ (at C155, which was bonded to three Si and one O)", "note": "In HSE06's charge +2, +1, 0, −1 and −2 a neighbouring O has moved into the vacant site and left its own, which makes another defect. In HSE06's charge +1, 0, −1 and −2 the defect's rebonding has left C159 short of a bond, about 6 Å away and 0.5 Å into the 4H-SiC from interface 1, 4H-SiC(1-100) under SiO₂. In charge +1 an unpaired electron is centred there. A carrier on such an atom counts as staying at the defect, but the place given and the model of the images don't follow it there. A cell of twice the area moves HSE06's energy of charge −2 by -0.23 eV, so the values aren't converged to better than that.", "HSE06": -2.02, "HISS": -2.07, "r²SCAN": -2.22}], "agreement": {"margin": 0.05, "all methods": {"on_each_member's_sign": {"agree": 5, "disagree": 0}, "on_each_pair's_order": {"agree": 7, "disagree": 0, "too_close_to_tell": 3}}, "HISS against HSE06": {"on_each_member's_sign": {"agree": 5, "disagree": 0}, "on_each_pair's_order": {"agree": 8, "disagree": 0, "too_close_to_tell": 2}, "mean_difference": 0.34, "mean_absolute_difference_as_percent_of_the_mean_size": 9.2, "mean_absolute_difference_in_changes_between_members_as_percent_of_their_mean_size": 9.4}, "r²SCAN against HSE06": {"on_each_member's_sign": {"agree": 5, "disagree": 0}, "on_each_pair's_order": {"agree": 7, "disagree": 0, "too_close_to_tell": 3}, "mean_difference": -0.002, "mean_absolute_difference_as_percent_of_the_mean_size": 2.0, "mean_absolute_difference_in_changes_between_members_as_percent_of_their_mean_size": 4.3}}}, {"quantity": "the formation energy of charge −1, in eV, with atoms exchanged with their elements and the Fermi level at the valence edge of 4H-SiC", "methods_and_checks": ["Plane-wave PAW DFT, with waves that fade out about a cutoff of 510 eV and end at 561, the one k-point (¼, ¼, ¼) and 0.01 eV of Gaussian smearing. The meta-GGA r²SCAN and the screened hybrid HSE06 each relaxed all the atoms, at a fixed lattice. Each cell is a periodic stack of 200 to 350 atoms or so, and a charge's images are corrected for in a model of layered dielectrics. Each charge has the lowest form that a search found near that site with the charge kept at the defect. Where a level lies outside the stack's gap, one of its charges is only metastable, and may lie several eV over a form that gives its carrier to the bands. A layer's band edges are calculated apart, in the same functional on a k-mesh, and lined up by the potential at its inner atoms. They are the bulk material's, and lack a thin layer's confinement, though a monolayer's are those of the lone sheet. A crystal's have r²SCAN's shift from spin–orbit coupling, which nothing else has, and a glass's lie in the tails of its bands. Against 10 measured levels of dangling bonds at Si and SiC under SiO₂, HSE06 was 0.58 eV off on average (28% of the gap). That failed our check, as it did no better between like cases than predicting no change. On Si its +1/0 levels were on average 0.31 eV too low (28%), and its 0/−1 levels 0.13 eV too high (12%). On SiC those of a C adatom over a second-layer C, which may not be the measured centre, were 2.01 eV too high (62%). On the hollow site, which was tried afterwards, its +1/0 level was 0.43 eV too low (13%), and its 0/−1 level 0.92 eV too high (28%). Against 46 measured levels of main-group defects in bulk crystals, placed in the middle of such stacks' channels, HSE06 gave a value for 43, and was 0.13 eV off on average (7% of the gap). That missed our marks, but beat predicting no change between like cases. Against 24 measured levels of transition metals placed likewise, HSE06 was 0.18 eV off on average (13% of the gap). That passed our check. Against 9 measured levels in insulators, which are less surely assigned, HSE06 gave a value for 7, and was 0.54 eV off on average (8% of the insulator's calculated gap), mostly too low. That missed our marks, but beat predicting no change between like cases. Against 36 measured valence offsets at insulators, HSE06 was 0.73 eV off on average (36% of their size), mostly too low. That missed our marks, but beat predicting no change between like cases. HSE06's isotropic hyperfine couplings were a median of 22% from 9 measured ones. That missed our marks, but beat predicting no change between like cases."], "members": [{"member": "5.6 Å into the 4H-SiC from interface 1, 4H-SiC(1-100) under SiO₂ (at C93, which was bonded to four Si)", "HSE06": 7.34, "HISS": 8.19, "r²SCAN": 6.98}, {"member": "3.7 Å into the 4H-SiC from interface 1, 4H-SiC(1-100) under SiO₂ (at C116, which was bonded to four Si)", "HSE06": 7.46, "HISS": 8.43, "r²SCAN": 6.99}, {"member": "2.0 Å into the 4H-SiC from interface 1, 4H-SiC(1-100) under SiO₂ (at C130, which was bonded to four Si)", "note": "In HSE06's charge +2 and +1 a neighbouring O has moved into the vacant site and left its own, which makes another defect. So a level between such a charge and another joins two different defects. In HSE06 these atoms have left their sites in the clean stack, by up to 3.3 Å: in charge +2, O228. The energies and levels of such a charge include that rearrangement.", "HSE06": 7.57, "HISS": 8.43, "r²SCAN": 7.18}, {"member": "1.1 Å into the 4H-SiC from interface 1, 4H-SiC(1-100) under SiO₂ (at C143, which was bonded to four Si)", "note": "In r²SCAN charge +1 lies 1.08 eV lower, by its relaxation alone, once the defect has moved to a site nearby, which isn't counted here. In HSE06's charge +2 and +1 a neighbouring O has moved into the vacant site and left its own, which makes another defect. So a level between such a charge and another joins two different defects. In HSE06 these atoms have left their sites in the clean stack, by up to 1.9 Å: in charge 0 and −1, C155. The energies and levels of such a charge include that rearrangement.", "HSE06": 6.77, "HISS": 7.53, "r²SCAN": 6.3}, {"member": "0.2 Å into the 4H-SiC from interface 1, 4H-SiC(1-100) under SiO₂ (at C155, which was bonded to three Si and one O)", "note": "In HSE06's charge +2, +1, 0, −1 and −2 a neighbouring O has moved into the vacant site and left its own, which makes another defect. In HSE06's charge +1, 0, −1 and −2 the defect's rebonding has left C159 short of a bond, about 6 Å away and 0.5 Å into the 4H-SiC from interface 1, 4H-SiC(1-100) under SiO₂. In charge +1 an unpaired electron is centred there. A carrier on such an atom counts as staying at the defect, but the place given and the model of the images don't follow it there. A cell of twice the area moves HSE06's energy of charge −2 by -0.23 eV, so the values aren't converged to better than that.", "HSE06": 1.79, "HISS": 2.21, "r²SCAN": 1.11}], "agreement": {"margin": 0.05, "all methods": {"on_each_member's_sign": {"agree": 5, "disagree": 0}, "on_each_pair's_order": {"agree": 8, "disagree": 0, "too_close_to_tell": 2}}, "HISS against HSE06": {"on_each_member's_sign": {"agree": 5, "disagree": 0}, "on_each_pair's_order": {"agree": 9, "disagree": 0, "too_close_to_tell": 1}, "mean_difference": 0.772, "mean_absolute_difference_as_percent_of_the_mean_size": 12.5, "mean_absolute_difference_in_changes_between_members_as_percent_of_their_mean_size": 9.8}, "r²SCAN against HSE06": {"on_each_member's_sign": {"agree": 5, "disagree": 0}, "on_each_pair's_order": {"agree": 9, "disagree": 0, "too_close_to_tell": 1}, "mean_difference": -0.474, "mean_absolute_difference_as_percent_of_the_mean_size": 7.7, "mean_absolute_difference_in_changes_between_members_as_percent_of_their_mean_size": 5.9}}}, {"quantity": "the formation energy of charge −2, in eV, with atoms exchanged with their elements and the Fermi level at the valence edge of 4H-SiC", "methods_and_checks": ["Plane-wave PAW DFT, with waves that fade out about a cutoff of 510 eV and end at 561, the one k-point (¼, ¼, ¼) and 0.01 eV of Gaussian smearing. The meta-GGA r²SCAN and the screened hybrid HSE06 each relaxed all the atoms, at a fixed lattice. Each cell is a periodic stack of 200 to 350 atoms or so, and a charge's images are corrected for in a model of layered dielectrics. Each charge has the lowest form that a search found near that site with the charge kept at the defect. Where a level lies outside the stack's gap, one of its charges is only metastable, and may lie several eV over a form that gives its carrier to the bands. A layer's band edges are calculated apart, in the same functional on a k-mesh, and lined up by the potential at its inner atoms. They are the bulk material's, and lack a thin layer's confinement, though a monolayer's are those of the lone sheet. A crystal's have r²SCAN's shift from spin–orbit coupling, which nothing else has, and a glass's lie in the tails of its bands. Against 10 measured levels of dangling bonds at Si and SiC under SiO₂, HSE06 was 0.58 eV off on average (28% of the gap). That failed our check, as it did no better between like cases than predicting no change. On Si its +1/0 levels were on average 0.31 eV too low (28%), and its 0/−1 levels 0.13 eV too high (12%). On SiC those of a C adatom over a second-layer C, which may not be the measured centre, were 2.01 eV too high (62%). On the hollow site, which was tried afterwards, its +1/0 level was 0.43 eV too low (13%), and its 0/−1 level 0.92 eV too high (28%). Against 46 measured levels of main-group defects in bulk crystals, placed in the middle of such stacks' channels, HSE06 gave a value for 43, and was 0.13 eV off on average (7% of the gap). That missed our marks, but beat predicting no change between like cases. Against 24 measured levels of transition metals placed likewise, HSE06 was 0.18 eV off on average (13% of the gap). That passed our check. Against 9 measured levels in insulators, which are less surely assigned, HSE06 gave a value for 7, and was 0.54 eV off on average (8% of the insulator's calculated gap), mostly too low. That missed our marks, but beat predicting no change between like cases. Against 36 measured valence offsets at insulators, HSE06 was 0.73 eV off on average (36% of their size), mostly too low. That missed our marks, but beat predicting no change between like cases. HSE06's isotropic hyperfine couplings were a median of 22% from 9 measured ones. That missed our marks, but beat predicting no change between like cases."], "members": [{"member": "5.6 Å into the 4H-SiC from interface 1, 4H-SiC(1-100) under SiO₂ (at C93, which was bonded to four Si)", "HSE06": 10.08, "HISS": 11.32, "r²SCAN": 9.35}, {"member": "3.7 Å into the 4H-SiC from interface 1, 4H-SiC(1-100) under SiO₂ (at C116, which was bonded to four Si)", "HSE06": 10.27, "HISS": 11.63, "r²SCAN": 9.43}, {"member": "2.0 Å into the 4H-SiC from interface 1, 4H-SiC(1-100) under SiO₂ (at C130, which was bonded to four Si)", "note": "In HSE06's charge +2 and +1 a neighbouring O has moved into the vacant site and left its own, which makes another defect. So a level between such a charge and another joins two different defects. In HSE06 these atoms have left their sites in the clean stack, by up to 3.3 Å: in charge +2, O228. The energies and levels of such a charge include that rearrangement.", "HSE06": 10.45, "HISS": 11.69, "r²SCAN": 9.7}, {"member": "1.1 Å into the 4H-SiC from interface 1, 4H-SiC(1-100) under SiO₂ (at C143, which was bonded to four Si)", "note": "In r²SCAN charge +1 lies 1.08 eV lower, by its relaxation alone, once the defect has moved to a site nearby, which isn't counted here. In HSE06's charge +2 and +1 a neighbouring O has moved into the vacant site and left its own, which makes another defect. So a level between such a charge and another joins two different defects. In HSE06 these atoms have left their sites in the clean stack, by up to 1.9 Å: in charge 0 and −1, C155. The energies and levels of such a charge include that rearrangement.", "HSE06": 10.0, "HISS": 11.28, "r²SCAN": 9.22}, {"member": "0.2 Å into the 4H-SiC from interface 1, 4H-SiC(1-100) under SiO₂ (at C155, which was bonded to three Si and one O)", "note": "In HSE06's charge +2, +1, 0, −1 and −2 a neighbouring O has moved into the vacant site and left its own, which makes another defect. In HSE06's charge +1, 0, −1 and −2 the defect's rebonding has left C159 short of a bond, about 6 Å away and 0.5 Å into the 4H-SiC from interface 1, 4H-SiC(1-100) under SiO₂. In charge +1 an unpaired electron is centred there. A carrier on such an atom counts as staying at the defect, but the place given and the model of the images don't follow it there. A cell of twice the area moves HSE06's energy of charge −2 by -0.23 eV, so the values aren't converged to better than that.", "HSE06": 5.55, "HISS": 6.45, "r²SCAN": 4.41}], "agreement": {"margin": 0.05, "all methods": {"on_each_member's_sign": {"agree": 5, "disagree": 0}, "on_each_pair's_order": {"agree": 9, "disagree": 0, "too_close_to_tell": 1}}, "HISS against HSE06": {"on_each_member's_sign": {"agree": 5, "disagree": 0}, "on_each_pair's_order": {"agree": 9, "disagree": 0, "too_close_to_tell": 1}, "mean_difference": 1.2, "mean_absolute_difference_as_percent_of_the_mean_size": 13.0, "mean_absolute_difference_in_changes_between_members_as_percent_of_their_mean_size": 9.5}, "r²SCAN against HSE06": {"on_each_member's_sign": {"agree": 5, "disagree": 0}, "on_each_pair's_order": {"agree": 10, "disagree": 0}, "mean_difference": -0.848, "mean_absolute_difference_as_percent_of_the_mean_size": 9.1, "mean_absolute_difference_in_changes_between_members_as_percent_of_their_mean_size": 9.0}}}, {"quantity": "the level 0/−2, in eV over the valence edge of 4H-SiC", "methods_and_checks": ["Plane-wave PAW DFT, with waves that fade out about a cutoff of 510 eV and end at 561, the one k-point (¼, ¼, ¼) and 0.01 eV of Gaussian smearing. The meta-GGA r²SCAN and the screened hybrid HSE06 each relaxed all the atoms, at a fixed lattice. Each cell is a periodic stack of 200 to 350 atoms or so, and a charge's images are corrected for in a model of layered dielectrics. Each charge has the lowest form that a search found near that site with the charge kept at the defect. Where a level lies outside the stack's gap, one of its charges is only metastable, and may lie several eV over a form that gives its carrier to the bands. A layer's band edges are calculated apart, in the same functional on a k-mesh, and lined up by the potential at its inner atoms. They are the bulk material's, and lack a thin layer's confinement, though a monolayer's are those of the lone sheet. A crystal's have r²SCAN's shift from spin–orbit coupling, which nothing else has, and a glass's lie in the tails of its bands. Against 10 measured levels of dangling bonds at Si and SiC under SiO₂, HSE06 was 0.58 eV off on average (28% of the gap). That failed our check, as it did no better between like cases than predicting no change. On Si its +1/0 levels were on average 0.31 eV too low (28%), and its 0/−1 levels 0.13 eV too high (12%). On SiC those of a C adatom over a second-layer C, which may not be the measured centre, were 2.01 eV too high (62%). On the hollow site, which was tried afterwards, its +1/0 level was 0.43 eV too low (13%), and its 0/−1 level 0.92 eV too high (28%). Against 46 measured levels of main-group defects in bulk crystals, placed in the middle of such stacks' channels, HSE06 gave a value for 43, and was 0.13 eV off on average (7% of the gap). That missed our marks, but beat predicting no change between like cases. Against 24 measured levels of transition metals placed likewise, HSE06 was 0.18 eV off on average (13% of the gap). That passed our check. Against 9 measured levels in insulators, which are less surely assigned, HSE06 gave a value for 7, and was 0.54 eV off on average (8% of the insulator's calculated gap), mostly too low. That missed our marks, but beat predicting no change between like cases. Against 36 measured valence offsets at insulators, HSE06 was 0.73 eV off on average (36% of their size), mostly too low. That missed our marks, but beat predicting no change between like cases. HSE06's isotropic hyperfine couplings were a median of 22% from 9 measured ones. That missed our marks, but beat predicting no change between like cases."], "members": [{"member": "2.0 Å into the 4H-SiC from interface 1, 4H-SiC(1-100) under SiO₂ (at C130, which was bonded to four Si)", "note": "In HSE06's charge +2 and +1 a neighbouring O has moved into the vacant site and left its own, which makes another defect. So a level between such a charge and another joins two different defects. In HSE06 these atoms have left their sites in the clean stack, by up to 3.3 Å: in charge +2, O228. The energies and levels of such a charge include that rearrangement.", "HSE06": 2.89, "HISS": 3.27, "TASK": 2.66, "r²SCAN": 2.48}, {"member": "1.1 Å into the 4H-SiC from interface 1, 4H-SiC(1-100) under SiO₂ (at C143, which was bonded to four Si)", "note": "In r²SCAN charge +1 lies 1.08 eV lower, by its relaxation alone, once the defect has moved to a site nearby, which isn't counted here. In HSE06's charge +2 and +1 a neighbouring O has moved into the vacant site and left its own, which makes another defect. So a level between such a charge and another joins two different defects. In HSE06 these atoms have left their sites in the clean stack, by up to 1.9 Å: in charge 0 and −1, C155. The energies and levels of such a charge include that rearrangement.", "HSE06": 3.31, "HISS": 3.82, "TASK": 3.22, "r²SCAN": 2.91}, {"member": "0.2 Å into the 4H-SiC from interface 1, 4H-SiC(1-100) under SiO₂ (at C155, which was bonded to three Si and one O)", "note": "In HSE06's charge +2, +1, 0, −1 and −2 a neighbouring O has moved into the vacant site and left its own, which makes another defect. In HSE06's charge +1, 0, −1 and −2 the defect's rebonding has left C159 short of a bond, about 6 Å away and 0.5 Å into the 4H-SiC from interface 1, 4H-SiC(1-100) under SiO₂. In charge +1 an unpaired electron is centred there. A carrier on such an atom counts as staying at the defect, but the place given and the model of the images don't follow it there. A cell of twice the area moves HSE06's energy of charge −2 by -0.23 eV, so the values aren't converged to better than that.", "HSE06": 3.78, "HISS": 4.26, "TASK": 3.53, "r²SCAN": 3.32}], "agreement": {"margin": 0.05, "HISS against HSE06": {"on_each_member's_sign": {"agree": 3, "disagree": 0}, "on_each_pair's_order": {"agree": 3, "disagree": 0}, "mean_difference": 0.457, "mean_absolute_difference_as_percent_of_the_mean_size": 13.7, "mean_absolute_difference_in_changes_between_members_as_percent_of_their_mean_size": 14.6}, "TASK against HSE06": {"on_each_member's_sign": {"agree": 3, "disagree": 0}, "on_each_pair's_order": {"agree": 3, "disagree": 0}, "mean_difference": -0.19, "mean_absolute_difference_as_percent_of_the_mean_size": 5.7, "mean_absolute_difference_in_changes_between_members_as_percent_of_their_mean_size": 18.0}, "r²SCAN against HSE06": {"on_each_member's_sign": {"agree": 3, "disagree": 0}, "on_each_pair's_order": {"agree": 3, "disagree": 0}, "mean_difference": -0.423, "mean_absolute_difference_as_percent_of_the_mean_size": 12.7, "mean_absolute_difference_in_changes_between_members_as_percent_of_their_mean_size": 6.7}}}]}